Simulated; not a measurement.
{"series": "The I2 stacking fault on (0 0 0 1) in wurtzite AlN, by biaxial strain", "what_changes": "the biaxial strain", "about": "These values are gathered from the members' own records, and the series may have further members that aren't given here. A pair of members is compared in the methods that have both. The methods disagree on it if two put it in opposite orders, each by more than any stated margin, and it's otherwise too close to tell if one is within that margin. Signs are counted likewise. A percentage is null where the mean size is within the margin. Agreement between methods doesn't show that they're right.", "quantities": [{"quantity": "the fault's energy, in mJ/m²", "methods_and_checks": [{"for": ["−2% of biaxial strain", "+2% of biaxial strain"], "about": "r²SCAN relaxed a member in the DFT code, with plane waves and PAW, and any other functional is a single point on that structure, scaled to its own volume but for HSE06 and TASK. The strain lies in the fault's plane, and the crystal is free along the normal. Against measured intrinsic, I2 and single Shockley faults in 20 semiconductors, the median error was 10% (6 mJ/m²) in r²SCAN, 11% in HSE06, 18% in PBEsol and 29% in LDA. r²SCAN missed by a factor of 1.7 to 4.6 in ZnO, where it was low, and in GaN, InN, BeO, ZnS and ZnSe, where it was high. Other stackings' energies weren't checked. The effect of strain or of carriers hasn't been checked against measurements."}, {"for": ["none"], "about": "r²SCAN relaxed a member in the DFT code, with plane waves and PAW, and any other functional is a single point on that structure, scaled to its own volume but for HSE06 and TASK. Against measured intrinsic, I2 and single Shockley faults in 20 semiconductors, the median error was 10% (6 mJ/m²) in r²SCAN, 11% in HSE06, 18% in PBEsol and 29% in LDA. r²SCAN missed by a factor of 1.7 to 4.6 in ZnO, where it was low, and in GaN, InN, BeO, ZnS and ZnSe, where it was high. Other stackings' energies weren't checked."}], "members": [{"member": "−2% of biaxial strain", "r2SCAN": 158.0, "HSE06": 174.0, "PBEsol": 140.0, "LDA": 144.0}, {"member": "none", "r2SCAN": 213.0, "HSE06": 233.0, "PBEsol": 196.0, "LDA": 202.0}, {"member": "+2% of biaxial strain", "r2SCAN": 279.0, "HSE06": 306.0, "PBEsol": 265.0, "LDA": 274.0}], "agreement": {"margin": 2.0, "all methods": {"on_each_member's_sign": {"agree": 3, "disagree": 0}, "on_each_pair's_order": {"agree": 3, "disagree": 0}}, "HSE06 against r2SCAN": {"on_each_member's_sign": {"agree": 3, "disagree": 0}, "on_each_pair's_order": {"agree": 3, "disagree": 0}, "mean_difference": 21.0, "mean_absolute_difference_as_percent_of_the_mean_size": 9.7, "mean_absolute_difference_in_changes_between_members_as_percent_of_their_mean_size": 9.1}, "PBEsol against r2SCAN": {"on_each_member's_sign": {"agree": 3, "disagree": 0}, "on_each_pair's_order": {"agree": 3, "disagree": 0}, "mean_difference": -16.3, "mean_absolute_difference_as_percent_of_the_mean_size": 7.5, "mean_absolute_difference_in_changes_between_members_as_percent_of_their_mean_size": 3.3}, "LDA against r2SCAN": {"on_each_member's_sign": {"agree": 3, "disagree": 0}, "on_each_pair's_order": {"agree": 3, "disagree": 0}, "mean_difference": -10.0, "mean_absolute_difference_as_percent_of_the_mean_size": 4.6, "mean_absolute_difference_in_changes_between_members_as_percent_of_their_mean_size": 7.4}}}, {"quantity": "the narrowing of the gap in the repeated cell, in eV", "methods_and_checks": [{"for": ["−2% of biaxial strain", "+2% of biaxial strain"], "about": "Repeating the fault confines an edge that it doesn't bind, which lessens a narrowing or makes it negative. A lone fault has no such part. r²SCAN relaxed a member in the DFT code, with plane waves and PAW, and any other functional is a single point on that structure, scaled to its own volume but for HSE06 and TASK. Against 12 measured falls of an exciton's energy at stacking faults, HSE06's narrowing had a median error of 23% (0.03 eV). It was within 15% for six of seven faults in 4H-SiC and 78% too large for the (4,1) fault, and 31 to 52% too small in GaN, ZnO and GaAs. Other boundaries' levels weren't checked. Cells half as long again moved five narrowings by 0.02 eV (14%) on average, and more than doubled 3C-SiC's, which is polar. The effect of strain or of carriers hasn't been checked against measurements."}, {"for": ["none"], "about": "Repeating the fault confines an edge that it doesn't bind, which lessens a narrowing or makes it negative. A lone fault has no such part. r²SCAN relaxed a member in the DFT code, with plane waves and PAW, and any other functional is a single point on that structure, scaled to its own volume but for HSE06 and TASK. Against 12 measured falls of an exciton's energy at stacking faults, HSE06's narrowing had a median error of 23% (0.03 eV). It was within 15% for six of seven faults in 4H-SiC and 78% too large for the (4,1) fault, and 31 to 52% too small in GaN, ZnO and GaAs. Other boundaries' levels weren't checked. Cells half as long again moved five narrowings by 0.02 eV (14%) on average, and more than doubled 3C-SiC's, which is polar."}], "members": [{"member": "−2% of biaxial strain", "HSE06": 0.844, "r2SCAN": 0.771, "TASK": 1.019}, {"member": "none", "HSE06": 0.538, "r2SCAN": 0.471, "TASK": 0.71}, {"member": "+2% of biaxial strain", "HSE06": 0.352, "r2SCAN": 0.289, "TASK": 0.532}], "agreement": {"margin": 0.01, "all methods": {"on_each_member's_sign": {"agree": 3, "disagree": 0}, "on_each_pair's_order": {"agree": 3, "disagree": 0}}, "r2SCAN against HSE06": {"on_each_member's_sign": {"agree": 3, "disagree": 0}, "on_each_pair's_order": {"agree": 3, "disagree": 0}, "mean_difference": -0.0677, "mean_absolute_difference_as_percent_of_the_mean_size": 11.7, "mean_absolute_difference_in_changes_between_members_as_percent_of_their_mean_size": 2.0}, "TASK against HSE06": {"on_each_member's_sign": {"agree": 3, "disagree": 0}, "on_each_pair's_order": {"agree": 3, "disagree": 0}, "mean_difference": 0.176, "mean_absolute_difference_as_percent_of_the_mean_size": 30.4, "mean_absolute_difference_in_changes_between_members_as_percent_of_their_mean_size": 1.6}}}]}